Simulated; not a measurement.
{"subject": "SiGe with Sn on 3.12% of the Si sites (7.3×10²⁰ cm⁻³)", "series": ["Dopants on 3.12% of the Si sites of SiGe (7.3×10²⁰ cm⁻³)", "Sn on Si in SiGe"], "host": {"name": "SiGe", "space_group": "F-43m", "conventional_vectors_ang": {"a": [5.547, 0.0, 0.0], "b": [0.0, 5.547, 0.0], "c": [0.0, 0.0, 5.547]}, "about": "Its lattice was relaxed beforehand in our DFT code, with r²SCAN. It's an ordered model of an alloy whose real crystals are usually disordered.", "conduction_edge_at": "0.83 of the way from Γ to X", "valence_edge_at": "Γ"}, "cell": {"about": "One neutral dopant in a periodic cell with the undoped lattice, so the dopants form an ordered array, all of them substitutional, with no pairs, clusters or compensating defects. It doesn't show whether so much can be dissolved, or how much of it would be active in a real sample. In particular, one neutral dopant can't form a negative DX centre by taking another's electron.", "formula": "Ge32Si31Sn", "nearest_dopants_apart_ang": 11.1, "vectors_ang": [[11.094, 0.0, 0.0], [0.0, 11.094, 0.0], [0.0, 0.0, 11.094]]}, "structure": {"method": "r²SCAN in VASP 6.6.1 (our patched build), on a k-mesh of 3×3×3, through Γ, with our own optimiser. PBEsol first relaxed 6 starts with no symmetry in a cell of 64 atoms: the dopant on its site, with its neighbours moved out or in, with a bond broken in either of two ways, and shaken. r²SCAN then relaxed the lowest few there, each with the symmetry that it nearly had, and the best once more with no symmetry and a bond stretched. A form with less symmetry is taken only if it's lower by about 0.03 eV. In r²SCAN, a dopant whose valence differs from the replaced atom's began with a moment, and unless one is given lost it, or was lower without it. A hybrid's own relaxation, which wasn't run, might trap a carrier that this leaves free.", "site": "Si site, beside 4 Ge", "point_group": "-43m", "keeps_the_site's_symmetry": true, "dopant's_move_ang": 0.0, "bonds_ang": ["Ge 2.568", "Ge 2.568", "Ge 2.568", "Ge 2.568"], "the_replaced_atom's_bonds_ang": ["Ge 2.402", "Ge 2.402", "Ge 2.402", "Ge 2.402"], "atoms_near_the_dopant_ang": ["Sn 0.000 0.000 0.000", "Ge -1.482 -1.482 -1.482", "Ge -1.482 1.482 1.482", "Ge 1.482 -1.482 1.482", "Ge 1.482 1.482 -1.482", "Si -0.003 2.800 2.800", "Si 0.003 2.800 -2.800", "Si 0.003 -2.800 2.800", "Si -0.003 -2.800 -2.800", "Si 2.800 -0.003 2.800", "Si 2.800 0.003 -2.800", "Si 2.800 2.800 -0.003", "Si 2.800 -2.800 0.003", "Si -2.800 0.003 2.800", "Si -2.800 -0.003 -2.800", "Si -2.800 2.800 0.003", "Si -2.800 -2.800 -0.003"]}, "lattice_strain": {"method": "r²SCAN in VASP 6.6.1 (our patched build): the doped cell's stress, less the undoped cell's and corrected for the plane waves' cutoff and the forces left on its atoms, over the host's stiffness. This is the strain that would free the cell, to first order, averaged over the dopant's orientations. It includes the free carriers' own effect. The bands below are at the undoped lattice, and the gap's further change is the undoped host's under this strain, in r²SCAN.", "known_error": "Against measured lattices, for 17 dopants in Si, Ge, diamond, GaAs, GaSb and two oxides, the median error in the strain over the dopants' density was 0.25 Å³, or 9%, with every sign right, which passed our check. In those oxides, Nb's in SrTiO₃ was 1% too large, and Sn's in In₂O₃ 37% too small. It has no layered host.", "mean_linear_strain_percent": 0.304, "linear_strain_over_the_dopants'_density_ang3": 4.15, "gap's_further_change_eV": 0.014}, "bands": {"method": "Each method is a self-consistent run in VASP 6.6.1 (our patched build) on the structure above, with a Gaussian smearing of 0.08 eV and no spin–orbit coupling. Our own script unfolds its orbitals by projecting them on the host's Bloch states. A doped cell's band edge is where most of the weight of the host's edge state has gone, so the dopant's own states may lie in the gap beyond it. Where the dopant splits degenerate states, an edge or valley is the mean of those that fold onto one k-point of the cell. Changes are from the same cell with no dopant, and an edge's own shift is against the mean potential at the cores of the host's atoms beyond the dopant's neighbours. A share on an atom is that of the weight within all the atoms' spheres. Carriers count as free where over half of their orbital (or 35%, if that gives a whole number of them) lies on the host's few states nearest the edge, or nearly all on its nearest dozen, and the edge itself holds some. Two filled orbitals that share one such state evenly count as one. The plane waves reach 330 eV, with the PAW files Ge_GW, Si_GW and Sn_d. The array folds host states near the conduction edge onto each other, and the dopant's self-consistent potential mixes them. The scattering potential is the root-mean-square matrix element between those that first become nearly level, about 0.04 eV from the edge and 0.57 Å⁻¹ apart, times the cell's volume. Where a second band is nearly level at the same wavevector, the mean includes the element with it too, which may be zero by symmetry. In the Born approximation the rate of scattering between them goes as its square. It isn't a mobility, and says nothing of scattering between other states. It's left out where the dopant mixes them strongly with further levels.", "known_error": "For 11 isovalent dopants in tetrahedral hosts and In₂O₃, HSE06's change of gap, with the lattice free, always had the measured sign, and a median error of 0.02 eV, or 18% (15 to 34% in the meta-GGAs). It missed our check on the differences between one host's dopants. In our tests on F in ZnO and Al in Si, a cutoff of 620 eV with finer grids moved the meta-GGAs' change of gap, Fermi level and mass by at most 1%. For Al in 54 atoms of Si, a finer k-mesh moved HSE06's by 3%, 1% and under 1%. The array's shape matters. For 147 dopants in two shapes of cell, scaled to one concentration, r²SCAN's change of gap differed by a median of 0.012 eV (28% of it), and for one in ten by over 0.04 eV, or more than its own size.", "HSE06, a screened hybrid": {"k_mesh": "2×2×2, shifted off Γ", "spin": "It was run without spin.", "outcome": "It gives no free carriers.", "undoped_gap_eV": 1.091, "gap_change_eV": -0.036, "conduction_edge": {"shift_eV": -0.001, "weight_kept_percent": 98, "on_the_dopant_percent": 1.8}, "valence_edge": {"shift_eV": 0.035, "weight_kept_percent": 98, "on_the_dopant_percent": 3.4}, "gap_between_the_cell's_filled_and_empty_bands_at_the_k_points_run_eV": 1.055, "next_valleys": [{"band": "conduction", "at": "L", "from_the_edge_when_undoped_eV": 0.427, "change_eV": 0.019}], "conduction_band_at_the_level_that_one_electron_for_each_dopant_would_reach": {"slope_over_the_undoped_band's": 1.0, "at_each_pair_of_k_points": [0.99, 0.99, 1.01, 1.0], "with_only_the_seven_nearest_put_down_to_the_array": 1.0, "with_the_array's_own_slowing": 0.99, "weight_kept_percent": 98, "on_the_dopant_percent": 1.7, "mostly_in_its_shell": "p", "on_the_replaced_atom_when_undoped_percent": 1.5}, "scattering_potential_for_electrons_eV_ang3": 18.0}, "r²SCAN, a meta-GGA": {"k_mesh": "6×6×6, shifted off Γ", "spin": "It was run without spin.", "outcome": "It gives no free carriers.", "undoped_gap_eV": 0.774, "gap_change_eV": -0.033, "conduction_edge": {"shift_eV": 0.0, "weight_kept_percent": 98, "on_the_dopant_percent": 1.7}, "valence_edge": {"shift_eV": 0.033, "weight_kept_percent": 98, "on_the_dopant_percent": 3.3}, "gap_between_the_cell's_filled_and_empty_bands_at_the_k_points_run_eV": 0.74, "next_valleys": [{"band": "conduction", "at": "L", "from_the_edge_when_undoped_eV": 0.421, "change_eV": 0.018}], "conduction_band_at_the_level_that_one_electron_for_each_dopant_would_reach": {"slope_over_the_undoped_band's": 1.0, "at_each_pair_of_k_points": [0.99, 0.99, 1.01, 1.0], "with_only_the_seven_nearest_put_down_to_the_array": 1.0, "with_the_array's_own_slowing": 0.99, "weight_kept_percent": 97, "on_the_dopant_percent": 1.7, "mostly_in_its_shell": "p", "on_the_replaced_atom_when_undoped_percent": 1.5}, "scattering_potential_for_electrons_eV_ang3": 21.0}, "TASK, a meta-GGA made for band gaps": {"k_mesh": "6×6×6, shifted off Γ", "spin": "It was run without spin.", "outcome": "It gives no free carriers.", "undoped_gap_eV": 1.105, "gap_change_eV": -0.039, "conduction_edge": {"shift_eV": -0.004, "weight_kept_percent": 95, "on_the_dopant_percent": 1.5}, "valence_edge": {"shift_eV": 0.036, "weight_kept_percent": 98, "on_the_dopant_percent": 3.2}, "gap_between_the_cell's_filled_and_empty_bands_at_the_k_points_run_eV": 1.066, "next_valleys": [{"band": "conduction", "at": "L", "from_the_edge_when_undoped_eV": 0.541, "change_eV": 0.016}], "conduction_band_at_the_level_that_one_electron_for_each_dopant_would_reach": {"slope_over_the_undoped_band's": 1.0, "at_each_pair_of_k_points": [0.98, 0.99, 1.01, 1.0], "with_only_the_seven_nearest_put_down_to_the_array": 1.0, "with_the_array's_own_slowing": 0.99, "weight_kept_percent": 96, "on_the_dopant_percent": 1.6, "mostly_in_its_shell": "p", "on_the_replaced_atom_when_undoped_percent": 1.5}, "scattering_potential_for_electrons_eV_ang3": 31.0}, "LAK, a meta-GGA made for gaps and bonding": {"k_mesh": "6×6×6, shifted off Γ", "spin": "It was run without spin.", "outcome": "It gives no free carriers.", "undoped_gap_eV": 1.112, "gap_change_eV": -0.042, "conduction_edge": {"shift_eV": -0.001, "weight_kept_percent": 97, "on_the_dopant_percent": 1.6}, "valence_edge": {"shift_eV": 0.041, "weight_kept_percent": 98, "on_the_dopant_percent": 3.8}, "gap_between_the_cell's_filled_and_empty_bands_at_the_k_points_run_eV": 1.07, "next_valleys": [{"band": "conduction", "at": "L", "from_the_edge_when_undoped_eV": 0.451, "change_eV": 0.018}], "conduction_band_at_the_level_that_one_electron_for_each_dopant_would_reach": {"slope_over_the_undoped_band's": 1.0, "at_each_pair_of_k_points": [0.99, 0.99, 1.01, 1.0], "with_only_the_seven_nearest_put_down_to_the_array": 1.0, "with_the_array's_own_slowing": 0.99, "weight_kept_percent": 97, "on_the_dopant_percent": 1.7, "mostly_in_its_shell": "p", "on_the_replaced_atom_when_undoped_percent": 1.5}, "scattering_potential_for_electrons_eV_ang3": 21.0}, "agreement": "The methods agree on the number of free carriers. At the undoped lattice the gap narrows in HSE06, r²SCAN, TASK and LAK."}, "run_times": ["PBEsol relaxation of a doped cell in VASP, 6 runs (64 atoms): 158 to 366 s each on 8 vCPUs (AMD EPYC, Intel Xeon).", "r²SCAN relaxation of a doped cell in VASP (64 atoms): 230 s on 16 vCPUs (AMD EPYC).", "r²SCAN relaxation of a doped cell in VASP (64 atoms): 1,050 s on 32 vCPUs (AMD EPYC).", "r²SCAN stress of the doped cell in VASP (64 atoms): 526 s on 16 vCPUs (Intel Xeon).", "r²SCAN stress of the undoped cell in VASP (64 atoms): 574 s on 16 vCPUs (AMD EPYC).", "r²SCAN bands of the doped cell in VASP (64 atoms): 678 s on 16 vCPUs (AMD EPYC).", "r²SCAN bands of the undoped cell in VASP (64 atoms): 574 s on 16 vCPUs (AMD EPYC).", "TASK bands of the doped cell in VASP (64 atoms): 569 s on 16 vCPUs (AMD EPYC).", "TASK bands of the undoped cell in VASP (64 atoms): 514 s on 16 vCPUs (AMD EPYC).", "LAK bands of the doped cell in VASP (64 atoms): 618 s on 16 vCPUs (Intel Xeon).", "LAK bands of the undoped cell in VASP (64 atoms): 354 s on 16 vCPUs (AMD EPYC).", "HSE06 bands of the doped cell in VASP (64 atoms): 1,741 s on 32 vCPUs (AMD EPYC).", "HSE06 bands of the undoped cell in VASP (64 atoms): 912 s on 32 vCPUs (AMD EPYC)."]}